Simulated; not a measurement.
{"formula": "SrMg2N2", "space_group": "P-3m1", "property": "point defect", "of": {"defect": "Li on Sr's site"}, "method": {"name": "HSE06 supercell at one k-point, with the atoms held where r²SCAN left them after a search in PBEsol, and corrected for its size", "program": "VASP 6.6.1, with our DFT code for the band gap and the permittivities, and pydefect 0.10.1 for the correction", "known_error": "Only two deep acceptors' levels were checked, which were 0.06 and 0.13 eV deeper than measured; it binds localised holes less deeply than our study in r²SCAN, by up to 2 eV in the widest gaps."}, "notes": ["Charges from +1 to −1 were calculated, in a supercell of 60 atoms whose images lie 9.6 Å apart. There, at one mean-value k-point, away from Γ, VASP relaxed eight defect structures with PBEsol, and then, with r²SCAN, the best at each charge that the defect held. A relaxation stops, often at its first step in the second functional, once it is predicted to gain under 4 meV more in the first or 8 meV in the second, and that gain is counted. One that runs out of steps may have up to 50 meV left. The size correction (after Kumagai and Oba) uses a static permittivity of 14.4 to 19.1 by axis.", "The remaining notes are on the crystal's structure and ground state.", "The gap in r²SCAN is typically 20 to 30% too narrow, by our tests."], "caution": "Some of these results are doubtful; see the notes after them.", "structure": {"cell": {"a": 3.612, "c": 6.346}, "sites": [["Sr", "1a", 0, 0, 0], ["Mg", "2d", "1/3", "2/3", 0.3694], ["N", "2d", "1/3", "2/3", 0.7195]], "relaxed_in": "r²SCAN", "starting_structure": "a calculated one from the Materials Project"}, "values": {"host_band_gap_eV": 2.91, "stable_charges": [0, -1], "further_charges_may_be_stable": true, "transition_levels": [{"charges": "0/-1", "above_valence_band_eV": null, "below_conduction_band_eV": null}]}, "ground_state": {"method": "r²SCAN", "program": "our DFT code", "energy_above_hull_meV_per_atom": 0, "magnetic_order": "none"}, "notes_on_the_results": {"notes": ["VASP then ran HSE06 on two of the defect's structures and on the perfect cell, with the atoms held. Those are the states that were stable in r²SCAN or might become so, and the hybrid hasn't tested any other charge. The valence-band top is the perfect cell's highest level, moved by r²SCAN's step from its k-point to the true top, and the gap of 2.9 eV is HSE06's by our DFT code.", "As the Fermi level rises through the gap, the defect's charge goes from 0 to −1. (0/−1) isn't settled: at a charge of 0, the study in r²SCAN, with self-interaction taken out, traps its hole, and the hybrid binds it less than that study does, and by under 0.6 eV if at all, on a structure from that study. It isn't known whether the defect can turn positive.", "Counting from the valence-band top, the study from r²SCAN's energies, in the same gap, has (0/−1) at 0.31 eV. That study's energy at a charge of 0 isn't plain r²SCAN's, whose self-interaction tends to spread a carrier. The trapped hole's energy is taken from its orbital, as calculated in the same structure without that carrier.", "At a charge of −1, it has 3 N at 2.40 to 2.44 Å and 3 Mg at 2.71 Å, where Sr had 6 N at 2.74 Å and 6 Mg at 3.14 Å (of which 3 Mg are now 3.48 Å away and 3 N are now 3.21 to 3.24 Å away), and lies 0.6 Å off the site.", "With self-interaction taken out, the study in r²SCAN traps a hole 0.31 eV from the valence-band top, at a charge of 0. Methods can differ by half an eV or more on such a carrier, even on one structure.", "These further numbers aren't settled. A state at a charge of 0 isn't counted, since a carrier is bound less than in r²SCAN with its self-interaction taken out. If it is counted, then by HSE06's own states, at 0 and −1, (0/−1) lies 0.19 eV above the valence-band top. The energy of so spread a hole depends on the cell. At its one k-point, the perfect crystal's highest filled level lies 0.08 eV below the valence-band top, and the hole gains up to 0.15 eV by exchange with itself.", "Places off the site weren't searched at a charge of −1, and so small an ion may lie lower at one. Only the nearest neighbours are listed, so longer bonds may be left out.", "No starting structure put a second hole into the first one's distortion, so a state with two may lie lower than any here, which would deepen its level or add one.", "HSE06 often makes so wide a gap too narrow, by a few tenths of an eV or, in the widest, by over 2 eV, so levels may lie further from one edge or both than is given, and one just inside the true gap may be missed."]}, "run_times": {"this_property": ["Our DFT code, r²SCAN single point (5 atoms, 196 k-points): 7 s on 4 vCPUs (Intel Xeon).", "Our DFT code, HSE06 single point with band energies (5 atoms, 196 k-points, bands at 3 k-points): 18 s on 16 vCPUs (AMD EPYC).", "Our DFT code, r²SCAN single point with band energies (5 atoms, 288 k-points, bands at 4 k-points): 7 s on 4 vCPUs (Intel Xeon).", "Our DFT code, r²SCAN DFPT Γ-point phonons, permittivity and Born charges with their ground state (5 atoms, 243 k-points, further k-points of its own for the field's response): 26 s on 4 vCPUs (AMD EPYC).", "pydefect, finite-size charge corrections, 14 runs: 2 to 3 s each on 4 vCPUs (AMD EPYC), summing to 37 s.", "Its runs, timed or not, include those on the perfect crystal, and the semilocal search for the defect's structures."]}}